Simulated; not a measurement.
{"step": "the O vacancy + H₂ → 2 H on its cations", "site": "a vacancy of O", "place": "0.8 Å into the amorphous InGa₃Zn₂O₈ from interface 2, amorphous InGa₃Zn₂O₈ over amorphous Al₂O₃", "stack": "amorphous Al₂O₃ on amorphous InGa₃Zn₂O₈", "series": ["the reactions of one O vacancy (at O135, a vacancy of O) in a stack of amorphous Al₂O₃ on amorphous InGa₃Zn₂O₈, by the reagent", "the step the O vacancy + H₂ → 2 H on its cations, at the O vacancy of amorphous InGa₃Zn₂O₈ in a stack of amorphous Al₂O₃ on amorphous InGa₃Zn₂O₈, by its depth at interface 2, amorphous InGa₃Zn₂O₈ over amorphous Al₂O₃", "the O vacancy + H₂ → 2 H on its cations, at the vacancy that O135 leaves in a stack of amorphous Al₂O₃ on amorphous InGa₃Zn₂O₈, and in stacks made from the same glass, by the channel's share of In among In and Ga"], "model": "The clean cell has 270 atoms and is 11.0 × 11.0 Å in the plane. It repeats 14 Å of amorphous InGa₃Zn₂O₈ and 11 Å of amorphous Al₂O₃, with no vacuum. The periodic stack has 14 Å of amorphous InGa₃Zn₂O₈ and 11 Å of amorphous Al₂O₃, with two abrupt interfaces and no hydrogen. Both glasses were melted and quenched together, with walls to keep their cations from mixing, on the learned potential NEP89, and then annealed on the learned potential PET-MAD, while a restraint kept the layers from polarising along the normal. This one was chosen from 8 that r²SCAN relaxed, by their energies, gaps, built-in fields and odd coordinations. It was quenched as InGaZnO₄, and Ga then replaced half of the In, evenly in depth and on the sites with fewer neighbours. r²SCAN aged it by keeping whichever of 1022 local disturbances lowered it, and relaxed its atoms and its period at a fixed area. The glass rearranged on that replacement, with atoms moving by up to 2.2 Å, so a site may have other neighbours than in the InGaZnO₄ stack. It is one model of many possible local structures.", "method": "Plane-wave PAW DFT in our DFT code, with waves that fade out about a cutoff of 510 eV and end at 561, the one k-point (¼, ¼, ¼) and 0.01 eV of Gaussian smearing. A model of springs sketched routes for this step, with its possible partners and the sides from which they meet. A learned potential followed those, and proposed 2 routes. The meta-GGA r²SCAN took a single point at each one's top, and relaxed the ends of each, with all atoms free in a fixed lattice. It ran a climbing-image nudged elastic band of five inner images on 1 of them. That path dipped under an end, so it was run again from the dip. The screened hybrid HSE06 then relaxed that route's ends and band again. The values in the double range-separated hybrid HISS are single points on HSE06's structures. The values in r²SCAN+rVV10 and the GGA RPBE are single points on r²SCAN's structures. The periodic images of each stage's fitted dipole are removed by this study's own model of layered dielectrics. Every functional's start, top and end were solved with a search for lower electronic states. This is one step at one site of one model, and another mechanism can be lower. The energies have no vibrations, tunnelling or temperature.", "known_errors": "Against 10 measured activation energies of H₂'s reaction with dangling bonds and of the H's loss, with zero-point terms, HSE06 was 0.35 eV off on average (16% of their size). That missed our marks, but beat predicting no change between like cases. The others' mean misses were: HISS 0.36 eV (17%), r²SCAN 0.39 eV (18%). At the Si and Ge of a channel, its barriers counted from H₂ in the gas were on average 0.33 eV too low (21%), and its energies to free an H atom 0.48 eV too high (18%). Some of the measured barriers count from H₂ dissolved in the oxide, which could move that first error by 0.1 eV (6%) either way. Those are all in Si, SiGe, SiC or SiO₂, and no other material's, passivant's or step's energy was checked. In 162 cases drawn at random, a wider search from another seed found a top over 0.1 eV lower in r²SCAN for 11, by up to 1.05 eV (65% of its barrier). In 124 cases, VASP's r²SCAN barrier on the same structures differed by 0.01 eV on average (0.9%). A site alone was relaxed once from the clean stack's structure, with no search for lower forms. ", "notes": ["The two paths differ in whether O89–Al143 changes, so some of the functionals' spread may come from that.", "In HSE06, HISS, r²SCAN, r²SCAN+rVV10 and RPBE the start has two electrons in the stack's own bands, or on atoms further from the site. Its energy then may depend on this thin cell, so no barrier or reaction energy uses it."], "conventions": "The reaction energy is the end's less the start's. Each is this route's own local minimum, with the reactants or the products side by side, and their lowest form can lie well under it. Atoms keep their numbers in the clean stack, but for added ones and the site's own H, which follow those, and z runs across the layers. Each near atom is given in one periodic image, so a bond may cross the cell's edge. An IAO charge is an atom's charge in our DFT code's intrinsic atomic orbitals.", "bonds_in_HSE06": {"broken": ["In27–O252", "O82–Al176", "O97–Al187", "Al181–O236", "Al185–O236", "H271–H272"], "formed": ["Ga5–H272", "Ga32–H271", "O82–Al149", "O89–Al143", "Al151–O236", "Al181–H271", "Al185–O249"]}, "reverse_barrier_eV": {"HSE06": 1.45, "HISS": 1.61, "r²SCAN": 1.38, "r²SCAN+rVV10": 1.36, "RPBE": 1.2}, "eV over the neutral site alone and H₂ in the gas": {"top": {"HSE06": 1.01, "HISS": 1.0, "r²SCAN": 0.85, "r²SCAN+rVV10": 0.73, "RPBE": 1.3}, "end": {"HSE06": -0.43, "HISS": -0.6, "r²SCAN": -0.53, "r²SCAN+rVV10": -0.63, "RPBE": 0.1}}, "paths": {"HSE06": {"distance_along_it_angstrom": [0.0, 0.73, 2.44, 4.28, 6.3, 7.61, 8.71], "uncorrected_energy_eV": [0.0, 0.1, 0.27, 0.66, 1.01, -0.2, -0.43], "lengths_angstrom": {"Ga5–H272": [2.55, 2.61, 3.08, 3.02, 1.98, 1.53, 1.61], "In27–O252": [2.29, 2.3, 2.36, 2.51, 2.52, 2.49, 2.63], "Ga32–H271": [3.44, 3.04, 2.68, 2.75, 2.99, 2.58, 1.78], "O82–Al149": [2.63, 2.63, 2.65, 2.62, 2.59, 2.51, 2.15], "O82–Al176": [2.04, 2.04, 2.03, 2.09, 2.13, 2.2, 2.52], "O89–Al143": [2.29, 2.28, 2.14, 1.87, 1.88, 1.89, 1.95], "O97–Al187": [2.08, 2.09, 2.15, 2.1, 2.26, 2.39, 2.45], "Al151–O236": [3.2, 3.16, 2.64, 2.18, 1.83, 1.81, 1.82], "Al181–O236": [1.85, 1.84, 1.83, 1.92, 2.93, 3.37, 3.46], "Al181–H271": [2.2, 2.12, 2.36, 2.78, 1.76, 1.64, 1.82], "Al185–O236": [1.86, 1.88, 2.71, 3.08, 3.23, 3.24, 3.22], "Al185–O249": [2.59, 2.47, 1.93, 1.92, 1.9, 1.89, 1.89], "H271–H272": [0.76, 0.75, 0.75, 0.75, 0.88, 2.12, 2.23]}}, "r²SCAN": {"distance_along_it_angstrom": [0.0, 1.18, 2.24, 3.53, 4.42, 5.32, 6.13], "uncorrected_energy_eV": [0.0, 0.18, 0.42, 1.2, 0.36, -0.03, -0.18], "lengths_angstrom": {"Ga5–H272": [2.53, 2.68, 2.61, 2.0, 1.52, 1.55, 1.62], "In27–O252": [2.3, 2.35, 2.4, 2.45, 2.44, 2.51, 2.62], "Ga32–H271": [3.44, 3.33, 3.23, 3.08, 2.92, 2.25, 1.74], "O82–Al149": [2.62, 2.63, 2.46, 2.16, 2.13, 2.11, 2.12], "O82–Al176": [2.06, 2.05, 2.21, 2.51, 2.53, 2.56, 2.56], "O97–Al187": [2.08, 2.13, 2.16, 2.12, 2.21, 2.29, 2.46], "Al151–O236": [3.2, 2.78, 2.18, 1.84, 1.82, 1.82, 1.82], "Al181–O236": [1.85, 1.84, 1.97, 2.87, 3.22, 3.42, 3.43], "Al181–H271": [2.2, 2.34, 2.36, 1.77, 1.61, 1.68, 1.84], "Al185–O236": [1.87, 2.31, 2.97, 3.18, 3.21, 3.21, 3.2], "Al185–O249": [2.62, 1.99, 1.9, 1.88, 1.89, 1.89, 1.88], "H271–H272": [0.76, 0.75, 0.75, 0.87, 1.76, 2.2, 2.2]}}}, "hydrogen's_vibrations_in_r²SCAN": {"moving_atoms_with_all_others_held": ["H271", "H272"], "harmonic_modes_per_cm": {"start": [359, 468, 574, 662, 976, 4070], "top": ["128i", 460, 901, 1008, 1341, 2366], "end": [702, 932, 967, 1018, 1411, 1668], "H₂ in the gas": [4437]}, "zero_point_energy_to_add_eV": {"barrier": {"H": -0.064, "D": -0.045}, "top_over_H₂_in_the_gas": {"H": 0.1, "D": 0.07}, "reverse_barrier": {"H": -0.039, "D": -0.027}, "reaction_energy": {"H": -0.026, "D": -0.018}}}, "rates": {"about": "Estimates as (kT/h) exp(−barrier/kT), with any zero-point term above, and with no entropy or tunnelling. They are for atoms that already lie as at that end, so the supply of a reactant isn't in them. A barrier under 0.15 eV has none, nor has a path with no top between its ends, or an end that is held or that lies over a dip. The isotope ratio is from the harmonic partition functions of the modes above. An error of 0.1 eV is a factor of 18 at 125 °C, and of 6 at 400 °C.", "reverse at 125 °C": {"log10_per_second": {"HSE06": -4.9, "HISS": -7.0, "r²SCAN": -4.1, "r²SCAN+rVV10": -3.8, "RPBE": -1.8}, "spread_in_decades": 5.2, "rate_over_that_with_D_for_every_moving_H": 1.4}, "reverse at 400 °C": {"log10_per_second": {"HSE06": 2.6, "HISS": 1.4, "r²SCAN": 3.1, "r²SCAN+rVV10": 3.3, "RPBE": 4.5}, "spread_in_decades": 3.1, "rate_over_that_with_D_for_every_moving_H": 1.3}}, "electrons_in_HSE06": {"gap of amorphous InGa₃Zn₂O₈, eV": 2.86, "start": {"iao_charges": {"H271": 0.11, "H272": -0.03, "Al181": 1.29, "Ga5": 1.1, "Ga32": 1.13}}, "top": {"iao_charges": {"H271": -0.08, "H272": 0.05, "Al181": 1.26, "Ga5": 0.48, "Ga32": 1.11}, "localised orbitals over the valence edge of amorphous InGa₃Zn₂O₈": [{"eV": 2.79, "spin": "both", "filling": 1.0, "largest_shares": {"Ga5": 0.28, "H272": 0.14, "H271": 0.11, "O121": 0.08}}]}, "end": {"iao_charges": {"H271": -0.24, "H272": -0.2, "Al181": 1.21, "Ga5": 0.92, "Ga32": 1.02}, "localised orbitals over the valence edge of amorphous InGa₃Zn₂O₈": [{"eV": 0.42, "spin": "both", "filling": 1.0, "largest_shares": {"H271": 0.22, "H272": 0.14, "O236": 0.09, "O208": 0.08}}]}}, "ends_in_HSE06": {"start": [{"atom": "H271", "bonds_angstrom": {"H272": 0.76}}, {"atom": "H272", "bonds_angstrom": {"H271": 0.76}}, {"atom": "Al181", "bonds_angstrom": {"O194": 1.779, "O114": 1.808, "O208": 1.835, "O236": 1.845, "O73": 2.138}}, {"atom": "Ga5", "bonds_angstrom": {"O257": 1.842, "O121": 1.861, "O96": 1.865, "O89": 1.934}, "bond_angles_degrees": [80.4, 97.5, 103.9, 121.1, 123.6, 128.8]}, {"atom": "Ga32", "bonds_angstrom": {"O80": 1.839, "O256": 1.842, "O257": 1.873, "O209": 1.888}, "bond_angles_degrees": [80.2, 99.4, 103.9, 106.4, 126.8, 144.6]}], "end": [{"atom": "H271", "bonds_angstrom": {"Ga32": 1.776, "Al181": 1.823}, "bond_angles_degrees": [144.8]}, {"atom": "H272", "bonds_angstrom": {"Ga5": 1.605}}, {"atom": "Al181", "bonds_angstrom": {"O208": 1.81, "O114": 1.815, "H271": 1.823, "O194": 1.824, "O73": 2.072}}, {"atom": "Ga5", "bonds_angstrom": {"H272": 1.605, "O257": 1.867, "O121": 1.912, "O96": 1.954, "O89": 2.288}}, {"atom": "Ga32", "bonds_angstrom": {"H271": 1.776, "O257": 1.931, "O209": 1.939, "O256": 1.941, "O80": 1.963}}]}, "near_atoms_in_HSE06_angstrom": {"start": {"H272": [-0.05, 0.09, -0.32], "H271": [0.41, 0.47, 0.16], "Ga5": [-0.66, -2.34, 0.15], "Al181": [0.58, 1.23, -1.91], "O73": [-0.69, -0.41, -2.4], "O67": [1.02, 0.77, 2.01], "Zn48": [2.15, -0.81, 1.86], "O194": [1.74, -0.06, -2.31], "O121": [-0.21, -1.67, 1.83], "Ga34": [-0.55, 0.09, 2.57], "O257": [-2.38, -1.68, 0.08], "Ga32": [-3.01, 0.07, 0.25], "O114": [1.71, 2.24, -0.92], "O256": [-2.18, 0.54, 1.82], "Al160": [0.68, -1.41, -2.65], "O208": [-1.07, 1.98, -1.65], "Al166": [-1.98, 0.72, -2.55], "O93": [2.84, -1.76, 0.25], "O89": [0.61, -2.56, -1.29], "O209": [-3.35, 0.6, -1.53], "O96": [-0.34, -4.17, 0.3], "O109": [-2.88, 2.87, 0.83], "Zn58": [-1.33, -2.61, 3.11], "O118": [-1.95, -3.69, -1.78], "Al143": [-0.28, -4.67, -1.53], "O236": [0.4, 2.13, -3.51], "In27": [-3.63, -3.33, -0.44], "O80": [-4.77, 0.6, 0.4], "Al185": [-0.71, 3.38, -2.7], "Al148": [-5.07, 1.22, -1.4], "O249": [1.51, 4.39, -3.55], "O97": [3.27, -3.49, -2.28], "Al151": [-1.34, 0.52, -5.67], "Al187": [2.67, -5.42, -2.79], "O252": [-5.46, -4.53, -1.12], "Al176": [-4.84, -2.84, -8.03], "O82": [-5.19, -2.92, -10.04], "Al149": [4.95, -3.14, -12.51]}, "top, those over 0.1 Å from the start": {"H272": [0.0, 0.0, 0.0], "H271": [-0.08, 0.88, -0.01], "Ga5": [-0.42, -1.9, 0.37], "Al181": [0.62, 1.07, -1.62], "O73": [-0.65, -0.33, -2.29], "O67": [1.05, 0.77, 2.29], "Zn48": [2.03, -0.85, 1.74], "O194": [1.76, -0.16, -2.21], "O121": [-0.25, -1.63, 2.31], "Ga34": [-0.57, 0.14, 2.78], "O257": [-2.42, -1.66, 0.37], "O114": [1.81, 2.2, -0.89], "O256": [-2.19, 0.63, 1.94], "O208": [-0.65, 2.21, -2.11], "Al166": [-1.82, 0.94, -2.61], "O89": [0.74, -2.91, -1.69], "O209": [-3.14, 0.87, -1.44], "O96": [-0.25, -3.94, 0.38], "Zn58": [-1.52, -2.65, 3.18], "Al143": [-0.26, -4.49, -1.44], "O236": [0.35, 1.35, -4.52], "In27": [-3.47, -3.24, -0.47], "Al185": [-0.58, 3.89, -2.76], "O249": [1.17, 3.99, -3.47], "O97": [3.33, -3.61, -2.36], "Al151": [-1.02, 0.65, -5.51], "Al187": [2.55, -5.69, -2.77], "O252": [-5.46, -4.62, -1.18]}, "end, those over 0.1 Å from the start": {"H272": [0.55, -0.77, -0.08], "H271": [-0.95, 0.88, -0.12], "Ga5": [-0.45, -1.98, 0.25], "Al181": [0.43, 0.91, -1.31], "O73": [-0.76, -0.45, -2.32], "O67": [1.09, 0.78, 2.24], "O194": [1.66, -0.11, -2.2], "O121": [-0.24, -1.63, 2.12], "Ga34": [-0.53, 0.14, 2.7], "O257": [-2.26, -1.54, 0.15], "Ga32": [-2.63, 0.36, 0.13], "O114": [1.66, 2.08, -0.65], "O256": [-2.2, 0.63, 2.01], "O208": [-0.58, 2.11, -2.2], "Al166": [-1.81, 0.91, -2.72], "O89": [0.69, -2.81, -1.55], "O209": [-3.17, 0.97, -1.62], "O96": [-0.25, -3.92, 0.38], "Zn58": [-1.42, -2.61, 3.17], "Al143": [-0.25, -4.52, -1.45], "O236": [0.3, 1.42, -4.73], "In27": [-3.45, -3.16, -0.42], "O80": [-4.57, 0.57, 0.3], "Al185": [-0.6, 3.79, -2.75], "Al148": [-4.98, 1.26, -1.45], "O249": [1.14, 3.98, -3.45], "Al151": [-1.08, 0.66, -5.64], "Al187": [2.49, -5.76, -2.77], "O252": [-5.51, -4.62, -1.17], "Al176": [-4.78, -2.85, -7.87], "O82": [-5.22, -2.88, -10.35], "Al149": [5.08, -3.12, -12.36]}}, "run_times": ["r²SCAN relaxation in our DFT code (270 atoms): 85 s on 16 vCPUs (AMD EPYC).", "r²SCAN single point with a search for lower states in our DFT code, 5 runs (269 to 271 atoms): 137 to 514 s each on 16 vCPUs (AMD EPYC, Intel Xeon).", "sketches of the reaction's routes from a model of springs: 6 s on 2 vCPUs (AMD EPYC).", "searches for saddles and their ends with a learned potential, and not DFT (271 atoms): 50 s on one shared H100.", "r²SCAN single point in our DFT code, 2 runs (271 atoms): 59 to 63 s each on 16 vCPUs (AMD EPYC, Intel Xeon).", "r²SCAN relaxation of a reaction's end in our DFT code, 7 runs (269 to 271 atoms): 126 to 248 s each on 16 vCPUs (AMD EPYC, Intel Xeon).", "r²SCAN elastic band in our DFT code, 2 runs (271 atoms): 1,662 to 1,838 s each on 16 vCPUs (AMD EPYC).", "HSE06 relaxation in our DFT code (270 atoms): 25 s on one H200.", "HSE06 single point with a search for lower states in our DFT code (270 atoms): 588 s on 32 vCPUs (AMD EPYC).", "HSE06 relaxation of a reaction's end in our DFT code, 3 runs (269 to 271 atoms): 17 to 23 s each on one H200.", "HSE06 elastic band in our DFT code (271 atoms): 222 s on one H100.", "HSE06 single point with a search for lower states in our DFT code, 3 runs (269 to 271 atoms): 36 to 43 s each on one H200.", "HSE06 single point with a search for lower states in our DFT code (271 atoms): 45 s on one H100.", "HISS single point with a search for lower states in our DFT code, 3 runs (269 to 271 atoms): 51 to 62 s each on one H200.", "HISS single point with a search for lower states in our DFT code (270 atoms): 559 s on 32 vCPUs (AMD EPYC).", "HISS single point with a search for lower states in our DFT code (271 atoms): 75 s on one H100.", "RPBE single point with a search for lower states in our DFT code, 5 runs (269 to 271 atoms): 113 to 343 s each on 16 vCPUs (AMD EPYC).", "r²SCAN+rVV10 single point with a search for lower states in our DFT code, 5 runs (269 to 271 atoms): 158 to 361 s each on 16 vCPUs (AMD EPYC).", "r²SCAN displacements of hydrogen in our DFT code, 3 runs (271 atoms): 374 to 759 s each on 16 vCPUs (AMD EPYC)."]}